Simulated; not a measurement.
{"formula": "Sr4AlBi4", "space_group": "P4_2/nmc", "property": "optical response and colour of a metal", "method": {"name": "r²SCAN+rVV10", "program": "dft", "known_error": "In our tests on 21 metals, its reflectance near 633 nm missed the measured one by 4 percentage points in the median, but by 19 to 28 in copper, TiN and AuAl₂, and in an earlier test by 38 in VN."}, "notes": ["The spectrum is that of independent particles, without local fields or spin–orbit coupling. The free electrons' damping isn't calculated, but taken as 0.1 eV. The transitions between bands are smeared by 0.1 eV, and their lifetimes, which would smooth peaks and dips, are left out.", "A reflectance is a flat surface's at normal incidence, and the colour is that of its mirror reflection in daylight. They and ε are means over polarisations. The film is free-standing and has that mean ε, and the sunlight is AM1.5G. The sphere is far smaller than the wavelength, and a value for a range is a mean over photon energy.", "The lowest plasmon is taken as the first energy at which ε₁ rises through zero with an ε₂ under 2, or under 5 if that zero is sharp. The strongest peak of energy loss can lie far higher. Over 8 eV ε₁ often grazes zero, so the plasmon can be many eV wide, and another zero could have counted. Its energy hasn't been tested against measurement."], "values": {"unscreened_plasma_energy_of_free_electrons_eV": 1.73, "least_unscreened_plasma_energy_over_polarisations_eV": 1.63, "polarisation_of_plasmon_and_onset": "none, as they are those of the mean ε", "lowest_plasmon_eV": 11.69, "interband_onset_eV": null, "reflectance_percent": {"450 nm": 37, "550 nm": 33, "633 nm": 30, "650 nm": 30}, "permittivity_at_633_nm": {"ε1": 9.8, "ε2": 5.0}, "interband_ε2": {"0.5 eV": 20, "0.75 eV": 8.5, "1 eV": 6.1, "1.25 eV": 2.3, "1.5 eV": 3.1, "2 eV": 5.2, "3 eV": 11, "5 eV": 8.3}, "colour_CIELAB": {"L*": 64, "a*": -1, "b*": -5, "C*": 5}, "sunlight_absorbed_by_an_opaque_piece_percent": 68, "daylight_through_a_10_nm_film_percent": 47, "width_of_hyperbolic_range_eV": 0.0, "absorption_of_a_small_sphere_in_water_um2_per_um3": {"400 to 700 nm": 9.2, "700 to 1350 nm": 5.4}, "mean_interband_ε2_from_800_to_2500_nm": 6.9}, "structure": {"origin_choice": 2, "cell": {"a": 9.682, "c": 6.997}, "sites": [["Sr", "8g", 0.25, 0.0138, 0.5509], ["Al", "2a", 0.75, 0.25, 0.75], ["Bi", "8g", 0.25, 0.5105, 0.0361]], "relaxed_in": "r²SCAN+rVV10", "starting_structure": "a calculated one from the Alexandria database"}, "ground_state": {"method": "r²SCAN+rVV10", "program": "dft", "energy_above_hull_meV_per_atom": 38, "magnetic_order": "none"}, "notes_on_the_results": {"notes": ["The free electrons' plasma energy is 1.73 eV (1.8 across c and 1.6 along c). The mean ε₁ first rises through zero at 0.43 eV, but with an ε₂ of 22 that is too damped to count as a plasmon. The lowest zero that is sharp, or has little loss, is the plasmon at 11.69 eV.", "Up to 8 eV, the mean ε₂ of the transitions between bands has a local peak of 11 at 3.1 eV. It is already over 1 at 0.3 eV, the lowest energy that is looked at, so no onset is given. A clear window, in which it stays under 1 just above the plasmon, is looked for only where the plasmon lies under 5 eV.", "Between 0.5 and 5 eV, a small sphere of it in water absorbs with its most prominent peak at 1.13 eV, where its cross-section for each volume is 9.6 μm² per μm³ and ε is 2.0 + 4.7i for the polarisation that absorbs most. By 5 eV that cross-section has risen further, to 60. The sphere's plasmon needs ε₁ near −3.5 and a small ε₂.", "From 4.54 eV to 4.79 eV, ε₁ is negative for one polarisation and positive for another, and that is the widest of several such stretches. But to count as hyperbolic it has to be larger in size than ε₂ in both, and no such range is 0.05 eV wide. Within that stretch it comes nearest at 4.68 eV, where ε is 0.45 + 8.7i across c and −0.62 + 10i along c.", "The remaining notes are on the crystal's structure and ground state.", "Spin–orbit coupling takes the ground state's density of states at the Fermi level from 0.49 to 0.37 per eV per atom."]}, "run_times": {"this_property": ["r²SCAN+rVV10 single point with independent-particle optics (18 atoms, 175 k-points, 316 bands, k·p interpolation between the k-points): 98 s on 16 vCPUs (Intel Xeon)."]}}